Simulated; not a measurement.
{"formula": "Rh4IrAl5", "space_group": "P4/mmm", "property": "optical response and colour of a metal", "method": {"name": "r²SCAN", "program": "dft", "known_error": "In our tests on 21 metals, its reflectance near 633 nm missed the measured one by 4 percentage points in the median, but by 19 to 28 in copper, TiN and AuAl₂, and in an earlier test by 38 in VN."}, "notes": ["The spectrum is that of independent particles, without local fields or spin–orbit coupling. The free electrons' damping isn't calculated, but taken as 0.1 eV. The transitions between bands are smeared by 0.1 eV, and their lifetimes, which would smooth peaks and dips, are left out.", "A reflectance is a flat surface's at normal incidence, and the colour is that of its mirror reflection in daylight. They and ε are means over polarisations. The film is free-standing and has that mean ε, and the sunlight is AM1.5G. The sphere is far smaller than the wavelength, and a value for a range is a mean over photon energy.", "The lowest plasmon is taken as the first energy at which ε₁ rises through zero with an ε₂ under 2, or under 5 if that zero is sharp. The strongest peak of energy loss can lie far higher. Over 8 eV ε₁ often grazes zero, so the plasmon can be many eV wide, and another zero could have counted. Its energy hasn't been tested against measurement."], "values": {"unscreened_plasma_energy_of_free_electrons_eV": 4.47, "least_unscreened_plasma_energy_over_polarisations_eV": 4.25, "polarisation_of_plasmon_and_onset": "none, as they are those of the mean ε", "lowest_plasmon_eV": 20.05, "interband_onset_eV": null, "reflectance_percent": {"450 nm": 41, "550 nm": 44, "633 nm": 47, "650 nm": 48}, "permittivity_at_633_nm": {"ε1": 1.1, "ε2": 14}, "interband_ε2": {"0.5 eV": 18, "0.75 eV": 22, "1 eV": 22, "1.25 eV": 20, "1.5 eV": 18, "2 eV": 14, "3 eV": 12, "5 eV": 5.5}, "colour_CIELAB": {"L*": 72, "a*": 2, "b*": 3, "C*": 4}, "sunlight_absorbed_by_an_opaque_piece_percent": 48, "daylight_through_a_10_nm_film_percent": 33, "width_of_hyperbolic_range_eV": 0.0, "absorption_of_a_small_sphere_in_water_um2_per_um3": {"400 to 700 nm": 17, "700 to 1350 nm": 7.2}, "mean_interband_ε2_from_800_to_2500_nm": 21}, "structure": {"cell": {"a": 2.98, "c": 14.914}, "sites": [["Rh", "2g", 0, 0, 0.2007], ["Rh", "2g", 0, 0, 0.4002], ["Ir", "1a", 0, 0, 0], ["Al", "1d", 0.5, 0.5, 0.5], ["Al", "2h", 0.5, 0.5, 0.1015], ["Al", "2h", 0.5, 0.5, 0.3007]], "relaxed_in": "r²SCAN", "starting_structure": "a calculated one from the Open Quantum Materials Database"}, "ground_state": {"method": "r²SCAN", "program": "dft", "energy_above_hull_meV_per_atom": 1, "magnetic_order": "none"}, "notes_on_the_results": {"notes": ["The free electrons' plasma energy is 4.47 eV (4.6 across c and 4.3 along c). The mean ε₁ first rises through zero at 1.61 eV, but with an ε₂ of 17 that is too damped to count as a plasmon. The lowest zero that is sharp, or has little loss, is the plasmon at 20.05 eV.", "The mean ε₂ of the transitions between bands is already over 1 at 0.3 eV, the lowest energy that is looked at, so no onset is given. A clear window, in which it stays under 1 just above the plasmon, is looked for only where the plasmon lies under 5 eV.", "Between 0.5 and 5 eV, a small sphere of it in water absorbs with its most prominent peak at 4.93 eV, where its cross-section for each volume is 59 μm² per μm³ and ε is 0.73 + 5.8i. The sphere's plasmon needs ε₁ near −3.5 and a small ε₂.", "From 4.00 eV to 4.06 eV, ε₁ is negative for one polarisation and positive for another, and that is the widest of several such stretches. But to count as hyperbolic it has to be larger in size than ε₂ in both, and no such range is 0.05 eV wide. Within that stretch it comes nearest at 4.04 eV, where ε is 1.0 + 9.9i across c and −0.07 + 9.3i along c."]}, "run_times": {"this_property": ["r²SCAN single point with independent-particle optics (10 atoms, 400 k-points, 119 bands, k·p interpolation between the k-points): 2.4 min on 4 vCPUs (AMD EPYC)."]}}